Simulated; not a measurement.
{"formula": "Cr3Al8", "space_group": "C2/m", "property": "altermagnetism and spin splitting", "method": {"name": "r²SCAN", "program": "dft", "known_error": "Its classing of a given order agreed with a second analysis for all 137 antiferromagnets in our tests, so it is as sure as the calculated order and structure."}, "notes": ["These values belong to the calculated collinear order, which may well not be the real one, and another order would have others.", "The remaining notes are on the crystal's structure and ground state.", "r²SCAN puts the magnetic metals Cr, Fe and Co too low in energy beside many of their compounds, so one that has been made can seem unstable, most of all where that element is among its competing phases.", "r²SCAN can give a metal moments that are too large, or that the real one lacks, and can choose the wrong order."], "values": {"is_altermagnet": false, "largest_spin_moment_within_a_sphere_μB": 2.89}, "structure": {"cell": {"a": 8.903, "b": 3.834, "c": 9.802, "beta": 103.21}, "sites": [["Cr", "2a", 0, 0, 0], ["Cr", "4i", 0.0903, 0, 0.64], ["Al", "4i", 0.1839, 0, 0.2749], ["Al", "4i", 0.2723, 0, 0.9098], ["Al", "4i", 0.3674, 0, 0.5452], ["Al", "4i", 0.4555, 0, 0.1827]], "relaxed_in": "r²SCAN", "starting_structure": "a guess, made by putting other elements into another crystal's structure, and relaxing or resizing it with learned potentials"}, "ground_state": {"method": "r²SCAN", "program": "dft", "energy_above_hull_meV_per_atom": 40, "magnetic_order": "antiferromagnetic"}, "notes_on_the_results": {"notes": ["In the calculated order, spins are opposed in all of the Cr2–Cr2 pairs at 2.85 Å and in none of the Cr1–Cr2 pairs at 3.79 Å. An element's sites are numbered as they come in the structure. The real crystal's pattern can be another.", "It isn't an altermagnet, since a translation takes one spin's atoms to the other's, which makes the two spins' bands the same at every k-point. None of the orders that were searched is one."]}}